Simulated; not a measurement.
{"step": "cyclo[C(CH2)CHCHCHCHCH]* → cyclo[C(CH)CHCHCHCHCH]* + H*", "face": "Mo(110)", "about": "Part of a network of reactions for the thermal atomic layer deposition of Mo on itself. The slab was cut from the crystal at rev-vdW-DF2's lattice (a = 3.149 Å), and is 6.7 Å thick, with its lowest 50% of atoms held. In rev-vdW-DF2's tests of this slab with Cl, CO and an adatom, a finer k-mesh than the energies' moved an energy of adsorption by up to 0.03 eV (1.5%), a wider cell (where the site was the same) by 0.02 eV (0.8%), and more held layers by 0.02 eV (0.9%), where the percentages are of those energies' mean size. ", "method": "Plane-wave PAW DFT in our DFT code. rev-vdW-DF2 made the structures and vibrations, from starts that learned potentials proposed, and r²SCAN+rVV10, optB88-vdW and RPBE are single points on those structures. optB88-vdW is close kin to rev-vdW-DF2, so their agreement shows little, and RPBE has no dispersion, so it binds large fragments too weakly. A star marks what is adsorbed. Each fragment is alone in its cell on a clean face, where a film that grows is crowded and rough. Energies are electronic, with no zero-point energy unless they say so. The slab is Mo64, with its lowest 32 atoms held, in a cell of 1.12 nm² by 22.5 Å, with a dipole correction. Its k-mesh is 2×2 shifted for structures and 3×3 for energies, which are extrapolated from a Gaussian smearing of 0.2 eV. Each energy had a search for lower electronic states. rev-vdW-DF2's also tested for a magnet, and the other methods have spin only where it found one. Wavenumbers are with the slab held still, so by the reduced mass the stretch of a bond to one of its atoms is too low, by up to about half where that atom is much the lighter. Reactants and products are each at their lowest found, and apart, from runs that aren't among those timed here. Atoms count as bonded within 1.22 times the sum of their covalent radii plus 0.1 Å, and hollows of different stacking aren't told apart.", "search": "The learned potential PET-MAD began 18 scans and 40 guesses with the bonds half made, and refined the lowest, which it also tried at 24 other places. Another learned potential climbed from 32 copies of the lowest tops. DFT tried 4 of the lowest paths, and a lower one may exist. Moves between sites and conformers are taken to be faster than the step. One calculator jumped between all these structures, which is the likely cause of any warning on its trajectory's energy.", "known_errors": ["Against 15 barriers of small molecules on Ru, Rh, Ir and NiAl, derived from measurements (three are those of functionals that match molecular beams, one of them RPBE), the mean absolute error was 0.41 eV (46% of the mean size) in rev-vdW-DF2, 0.50 (55%) in r²SCAN+rVV10, 0.35 (39%) in optB88-vdW and 0.16 (18%) in RPBE. On average rev-vdW-DF2 put the 7 from the gas 0.56 eV (77%) too low, the 5 splittings on the surface 0.29 eV (31%) too low and the 3 recombinations 0.28 eV (22%) too high. In rev-vdW-DF2, 29 differences between them of over 0.2 eV (0.87 on average) were 58% off, and 86% had the right sign. So rev-vdW-DF2 missed our pass mark (0.2 eV and 25%, with differences under 50% off and 85% right in sign). RPBE met it. Trends between faces are barely tested. No measured case had a halogen, a precursor or a large ligand, or was on Mo or a silicide.", "A random 162 steps were searched again on PET-MAD alone, about three times as hard and from another seed. In rev-vdW-DF2 its top was over 0.1 eV lower (about 14% of a typical barrier) in 24, and that much higher in 11. Only 10 of the lower ones were converged saddles that lead to the products, and those were at most 0.5 eV lower.", "As a test of the program alone, VASP made r²SCAN+rVV10 single points on the same structures for 1099 steps of smaller fragments without spin. Its barriers differed from our DFT code's by a mean 0.004 eV (0.6% of their mean size), and by at most 0.03."], "outcome": "The top is a saddle that was converged on DFT's forces, with a negative curvature along its mode. DFT relaxations from its two sides gave the structures before and after it. Those could stop at 0.05 eV/Å, so either may be a shelf and no true minimum.", "top_above_the_reactants_eV": {"rev-vdW-DF2": 0.8, "r²SCAN+rVV10": 0.87, "optB88-vdW": 0.86, "RPBE": 0.88, "range": "0.08 eV, 9% of their mean size (0.07 eV without RPBE)"}, "reaction_energy_eV": {"rev-vdW-DF2": -0.13, "r²SCAN+rVV10": -0.15, "optB88-vdW": -0.09, "RPBE": -0.05, "range": "0.10 eV, 95% of their mean size (0.06 eV without RPBE)", "signs": "agree"}, "rates": {"about": "By transition-state theory, at kT/h over the highest in free energy of the top and the two sides, with no tunnelling, diffusion or count of equivalent paths. Where two fragments meet, a constant is per site, and is to be multiplied by both coverages. The adsorbate's atoms vibrate harmonically on a rigid slab, with imaginary modes and those under 50 cm⁻¹ raised to that, which understates the entropy of what is loosely bound.", "°C": [200, 300, 400], "forward": {"rev-vdW-DF2_zero_point_change_to_the_top_eV": -0.18, "rev-vdW-DF2_prefactor_over_the_top_at_300_°C_per_s": "5.7e+12", "log10_rate_constant_per_s": {"rev-vdW-DF2": [6.1, 7.3, 8.2], "r²SCAN+rVV10": [5.4, 6.7, 7.7], "optB88-vdW": [5.5, 6.8, 7.8], "RPBE": [5.2, 6.6, 7.6], "range": [0.9, 0.7, 0.6], "range_without_RPBE": [0.7, 0.6, 0.5]}}, "backward": {"rev-vdW-DF2_zero_point_change_to_the_top_eV": -0.04, "rev-vdW-DF2_prefactor_over_the_top_at_300_°C_per_s": "1.7e+13", "log10_rate_constant_per_s": {"rev-vdW-DF2": [3.7, 5.4, 6.7], "r²SCAN+rVV10": [2.7, 4.6, 6.0], "optB88-vdW": [3.5, 5.3, 6.5], "RPBE": [3.7, 5.4, 6.6], "range": [1.0, 0.8, 0.7], "range_without_RPBE": [1.0, 0.8, 0.7]}}}, "in_rev-vdW-DF2": {"apart": {"cyclo[C(CH2)CHCHCHCHCH]*": "C to 3 Mo (×2); C to 1 Mo (×3); C to 2 Mo (×2)", "cyclo[C(CH)CHCHCHCHCH]*": "C to 3 Mo; H to 1 Mo; C to 1 Mo (×4); C to 2 Mo (×2)", "H*": "H to 3 Mo"}, "along_the_path": {"before": {"eV_against_the_top_on_the_structures_mesh": -0.77, "parting_C1–H3_Å": 1.12, "bonded": "C to 2 Mo (×3); C to 1 Mo (×4)"}, "top": {"eV_against_the_top_on_the_structures_mesh": 0.0, "parting_C1–H3_Å": 1.72, "bonded": "C to 3 Mo; H to 1 Mo; C to 1 Mo (×4); C to 2 Mo (×2)"}, "after": {"eV_against_the_top_on_the_structures_mesh": -0.93, "parting_C1–H3_Å": 3.17, "bonded": "C to 3 Mo; H to 1 Mo; H to 3 Mo; C to 1 Mo (×3); C to 2 Mo (×3)"}}, "at_the_top": {"bonds_to_the_slab_Å": {"C1–Mo(s)": [2.18, 2.23, 2.39], "H3–Mo(s)": [1.8], "C4–Mo(s)": [2.13], "C5–Mo(s)": [2.42], "C7–Mo(s)": [2.22], "C9–Mo(s)": [2.59, 2.59], "C11–Mo(s)": [2.3], "C13–Mo(s)": [2.45, 2.47]}, "own_bonds_Å": {"C1–C4": 1.49, "C4–C5": 1.46, "C5–C7": 1.46, "C7–C9": 1.45, "C9–C11": 1.43, "C4–C13": 1.46, "C11–C13": 1.46}, "bader_charge_e": -1.61, "bader_charges_e": {"C1": -0.53, "C4": -0.12, "C5": -0.2, "C7": -0.19, "C9": -0.16, "C11": -0.17, "C13": -0.25}, "work_function_eV": {"clean": 4.84, "with_it": 4.2}, "d_band_centre_of_the_bonded_atoms_when_clean_eV": -0.21, "largest_move_of_a_slab_atom_Å": 0.18, "wavenumbers_cm-1": "997i 128 140 198 230 287 305 348 436 466 515 529 543 558 636 681 688 712 768 842 850 868 896 948 976 1054 1063 1100 1120 1190 1300 1308 1320 1358 1383 1580 2561 2792 2875 3060 3067 3076", "structure_Å": "C1 0.00 0.00 1.56; H2 0.88 0.50 2.08; H3 -1.47 0.85 1.83; C4 -0.24 -1.36 2.11; C5 0.88 -2.28 2.09; H6 1.87 -1.86 2.34; C7 0.71 -3.72 2.34; H8 1.48 -4.26 2.88; C9 -0.64 -4.25 2.34; H10 -0.78 -5.24 2.76; C11 -1.78 -3.38 2.26; H12 -2.71 -3.67 2.77; C13 -1.56 -1.97 1.97; H14 -2.42 -1.28 2.17; Mo(s) -1.18 1.04 0.06; Mo(s) -0.12 -1.58 0.00; Mo(s) 1.60 0.93 0.06; Mo(s) 0.77 -4.21 0.17; Mo(s) -1.93 -4.14 0.10; Mo(s) -2.95 -1.54 -0.01"}}, "run_times": ["a search for a fragment's poses with the learned potential PET-MAD (78 atoms): 484 s on 16 vCPUs (AMD EPYC).", "a search for a step's saddles with the learned potential PET-MAD (78 atoms): 1,325 s on 16 vCPUs (AMD EPYC).", "rev-vdW-DF2 search for a saddle and its ends in our DFT code, with the learned potential PET-MAD choosing the steps, 2 runs (78 atoms): 618 to 1,005 s each on 16 vCPUs (AMD EPYC).", "rev-vdW-DF2 relaxation of a slab in our DFT code (64 atoms): 29 s on 16 vCPUs (AMD EPYC).", "rev-vdW-DF2 single point on a slab in our DFT code, with a search for lower electronic states, 3 runs (64 to 78 atoms): 19 to 473 s each on 16 vCPUs (AMD EPYC).", "r²SCAN+rVV10 single point on a slab in our DFT code, with a search for lower electronic states, 2 runs (64 to 78 atoms): 123 to 188 s each on 16 vCPUs (AMD EPYC).", "optB88-vdW single point on a slab in our DFT code, with a search for lower electronic states, 2 runs (64 to 78 atoms): 37 to 71 s each on 16 vCPUs (AMD EPYC).", "RPBE single point on a slab in our DFT code, with a search for lower electronic states, 2 runs (64 to 78 atoms): 32 to 57 s each on 16 vCPUs (AMD EPYC).", "searches for saddles and their ends with a learned potential, and not DFT (78 atoms): 14 s on one shared H100.", "rev-vdW-DF2 force constants of an adsorbate by finite differences in our DFT code, 3 runs (78 atoms): 472 to 633 s each on 16 vCPUs (AMD EPYC)."]}